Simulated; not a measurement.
{"material": "amorphous SiO₂/largely crystalline HfO₂ with an oxide layer of 75% W and 25% Ce", "family": "dipole layers between amorphous silica and largely crystalline hafnia", "design": {"dopant": "W", "codopant": "Ce", "share": 25}, "added_cations_1e14_per_cm2": {"Ce": 1.81, "W": 5.44}, "method": "Learned potentials made this structure. NEP89 quenched the two films, and PET-MAD relaxed them, and then, with every mass set to 25 u, melted the middle of the stack at 5000 K, held it at 3200 K for 4.5 ps, cooled it to 1400 K in 9 ps and then to 100 K, and relaxed it. r²SCAN at 500 eV (PAW, Γ point, dipole correction) then relaxed it for up to 12 steps, towards 0.12 eV/Å. Atoms tagged 0 stayed where the potentials put them, and those tagged 2 moved as one body. The undoped stacks' and crystalline oxides' values were calculated beforehand in the DFT code, with the same PAW files. A threshold shift is the vacuum step of a blank, which is the same stack with a layer of HfO₂, less this stack's.", "check_against_measurements": "This method missed its check: for six elements, differences between mean shifts were 0.32 V off, where 0.25 was allowed and predicting no change gives 0.44. That supports a large change's direction, and not its size. The other quantities are unchecked. No measured shift was compared for Ce. No measured shift was compared for W.", "limits": "There is no silicon channel, gate metal or fixed charge, and the layer was put at the interface by hand. The potentials have no explicit long-range electrostatics. PET-MAD's energies favour large dipoles more than r²SCAN's do, so it probably exaggerates differences between layers. The slab's free faces can set its gap. The melt's height is fixed by an assumed volume for each oxide, which the added thickness mostly repeats.", "note": "This is one small glass. Its step scatters from glass to glass by 0.6 to 1.2 V, depending on the layer, so only the mean of many is a prediction. A state's shares are as the DFT code divides it among the atoms, and another division would give other shares.", "zero_of_the_shifts": "The blank only adds HfO₂ to HfO₂, which should shift nothing, yet its vacuum step lies 0.26 ± 0.05 V from that of the stack with no layer, for an unknown cause. So the zero of these shifts is unsure by about that much, and those from the blank were mostly more negative than the measured ones.", "threshold_shift_of_all_cells_V": {"mean": -0.38, "standard_error": 0.066, "cells": 123, "mean_from_the_stack_with_no_layer": -0.108}, "r2SCAN": {"vacuum_step_hafnia_less_silica_eV": -1.814, "slab_gap_eV": 0.886, "highest_filled_state_shares": {"Si": 0.0, "O": 0.95, "Hf": 0.05, "W": 0.0, "Ce": 0.0}, "lowest_empty_state_shares": {"Si": 0.0, "O": 0.03, "Hf": 0.0, "W": 0.0, "Ce": 0.97}, "threshold_shift_V": 0.12, "largest_force_left_eV_per_angstrom": 0.105, "dopants": {"Ce": {"effective_coordination_number": 4.61, "oxygen_bond_angstrom": 2.22, "share_of_its_oxygens_on_Si": 0.6, "share_of_its_oxygens_on_Hf": 0.0}, "W": {"effective_coordination_number": 4.29, "oxygen_bond_angstrom": 1.815, "share_of_its_oxygens_on_Si": 0.15, "share_of_its_oxygens_on_Hf": 0.59}}, "Si_O_Si_bridges": 42, "oxygens_on_one_Si": 12, "O_O_bonds": 0}, "structure_from_the_learned_potentials": {"cell_angstrom": [10.5, 10.5, 31.0], "elements": "Si O O O O O Si O O O O O Si Si O Si O O O Si O O O Si O Si Si Si O O Si Si O Si Si Si O O O Si Si O Si O O Si O O O O O Si O Si O O O O Si O Si O Si O O O O O O O O O O O O O O O Hf Hf O O O O O Hf Hf Hf Hf O O O O O O O Hf O Hf Hf O Hf O Hf Hf O O O O O Hf O O O O O O Hf O O O Hf O O Hf Hf O Hf O O Hf O Hf Hf O Hf O O O O O O Hf Hf O O O W O O O O O O O O O Ce O O W O W O W O O O O O W Ce O W", "tags": "110111110011111110000100100001110110001000001000001010101010001011100111111222121221212111212211212222212221112112122112121111122212212211122211111111111111111111111111111111", "positions_angstrom": [[10.146, 1.463, 12.069], [8.004, 2.387, 18.433], [5.498, 1.942, 7.995], [5.204, 8.072, 12.03], [9.154, 2.51, 12.822], [3.901, 8.093, 9.87], [3.472, 6.498, 9.716], [3.487, 5.705, 15.077], [8.62, 5.064, 6.895], [3.021, 6.167, 8.201], [3.662, 1.607, 12.755], [8.73, 4.523, 11.27], [5.091, 8.917, 10.64], [8.708, 4.039, 12.822], [6.001, 6.962, 14.128], [9.822, 5.944, 14.878], [4.537, 5.336, 10.167], [2.45, 4.68, 5.992], [6.457, 4.384, 8.224], [3.416, 8.642, 6.456], [3.221, 0.674, 7.635], [8.342, 6.056, 9.309], [1.993, 8.897, 7.252], [6.089, 3.212, 7.172], [0.838, 5.567, 15.407], [8.752, 9.887, 7.517], [2.376, 6.126, 6.686], [6.188, 8.374, 8.007], [5.011, 3.895, 6.169], [3.56, 1.497, 10.032], [4.44, 4.263, 11.415], [4.487, 1.454, 11.364], [9.232, 0.253, 6.218], [8.467, 6.062, 10.892], [2.214, 4.679, 15.306], [0.744, 7.982, 7.778], [3.233, 3.182, 7.988], [9.786, 8.64, 7.69], [0.928, 7.511, 9.304], [7.53, 5.58, 8.011], [8.826, 3.444, 6.796], [0.48, 1.343, 7.835], [0.002, 1.269, 6.275], [3.533, 9.895, 5.426], [4.722, 5.058, 12.786], [3.462, 3.5, 6.388], [7.404, 2.807, 6.325], [4.726, 8.61, 7.389], [8.807, 0.345, 8.836], [3.287, 2.171, 5.481], [9.611, 7.167, 11.287], [3.953, 1.818, 8.536], [9.724, 0.034, 12.653], [2.821, 0.724, 6.028], [2.882, 3.729, 11.53], [9.991, 2.781, 5.868], [7.257, 4.183, 13.539], [9.069, 2.975, 8.338], [6.62, 7.605, 12.773], [6.768, 6.92, 7.589], [9.789, 1.638, 8.895], [0.836, 6.633, 6.848], [2.435, 2.728, 12.748], [7.237, 9.408, 7.343], [5.115, 10.459, 11.168], [10.151, 1.743, 10.456], [1.146, 1.852, 12.493], [3.229, 7.18, 5.775], [1.272, 0.677, 5.514], [7.169, 6.518, 11.713], [9.74, 5.095, 13.486], [6.302, 8.687, 9.601], [0.694, 5.142, 21.581], [5.081, 1.518, 18.223], [0.724, 2.095, 21.848], [10.106, 5.34, 25.525], [2.049, 5.345, 25.564], [7.617, 3.597, 23.756], [1.626, 0.384, 21.416], [0.901, 0.09, 25.145], [0.118, 10.022, 15.436], [10.144, 3.589, 23.568], [2.05, 8.839, 25.564], [9.09, 0.424, 17.385], [4.851, 5.351, 25.506], [9.588, 9.045, 20.187], [3.482, 8.844, 24.03], [9.917, 5.216, 19.901], [7.004, 0.819, 16.905], [0.801, 9.029, 21.557], [4.852, 1.851, 25.508], [10.301, 7.123, 20.428], [10.143, 7.091, 23.568], [4.892, 7.096, 23.548], [2.379, 9.921, 16.731], [7.782, 0.139, 15.245], [8.734, 5.347, 24.052], [9.451, 7.501, 14.726], [8.734, 1.847, 24.052], [0.902, 7.092, 25.147], [7.619, 7.099, 23.757], [6.142, 0.099, 25.14], [4.851, 8.849, 25.504], [1.413, 3.42, 18.123], [0.903, 3.591, 25.147], [2.363, 0.091, 23.746], [4.891, 3.594, 23.552], [2.588, 3.834, 16.593], [8.404, 4.012, 20.855], [6.24, 5.604, 21.768], [6.144, 3.598, 25.139], [2.868, 0.501, 19.831], [8.611, 9.006, 21.977], [7.291, 5.349, 25.569], [3.257, 1.916, 21.945], [2.366, 3.594, 23.75], [10.106, 8.848, 25.524], [9.016, 9.5, 14.197], [7.872, 1.784, 21.941], [2.053, 1.841, 25.564], [6.631, 9.527, 17.707], [6.144, 7.099, 25.137], [10.088, 3.268, 16.825], [8.421, 5.054, 18.43], [4.886, 7.064, 21.396], [6.626, 3.747, 21.704], [2.198, 3.647, 14.043], [3.483, 1.844, 24.032], [7.294, 1.85, 25.574], [7.616, 0.101, 23.758], [1.986, 3.567, 21.468], [7.291, 8.85, 25.57], [3.482, 5.346, 24.032], [6.987, 10.265, 21.659], [2.363, 7.094, 23.745], [8.734, 8.85, 24.051], [10.477, 0.431, 20.164], [1.129, 1.403, 17.699], [2.796, 3.155, 19.626], [4.89, 0.097, 23.551], [10.111, 1.841, 25.521], [10.142, 0.088, 23.565], [1.41, 7.113, 21.787], [9.046, 1.914, 20.223], [5.192, 7.228, 19.36], [5.392, 0.626, 20.74], [7.564, 8.829, 12.99], [6.427, 7.752, 18.15], [0.2, 9.0, 18.312], [3.204, 5.531, 21.892], [4.612, 8.236, 16.94], [1.19, 9.334, 11.201], [5.109, 0.368, 15.896], [5.993, 8.608, 21.638], [0.847, 5.269, 18.555], [2.436, 6.453, 10.992], [5.291, 3.209, 20.399], [3.467, 6.921, 13.322], [3.582, 8.879, 14.335], [7.942, 7.76, 19.093], [4.322, 1.684, 19.8], [8.609, 5.184, 15.765], [8.456, 3.797, 17.184], [3.202, 8.258, 21.793], [3.923, 9.532, 15.981], [5.34, 2.872, 11.231], [0.021, 3.195, 19.666], [6.537, 6.454, 16.934], [6.97, 3.103, 16.247], [8.032, 0.023, 19.975], [0.894, 7.664, 11.217], [6.11, 5.016, 15.025], [1.334, 7.331, 12.975], [0.285, 10.398, 17.19]]}, "structure_after_r2SCAN": {"cell_angstrom": [10.5, 10.5, 31.0], "elements": "Si O O O O O Si O O O O O Si Si O Si O O O Si O O O Si O Si Si Si O O Si Si O Si Si Si O O O Si Si O Si O O Si O O O O O Si O Si O O O O Si O Si O Si O O O O O O O O O O O O O O O Hf Hf O O O O O Hf Hf Hf Hf O O O O O O O Hf O Hf Hf O Hf O Hf Hf O O O O O Hf O O O O O O Hf O O O Hf O O Hf Hf O Hf O O Hf O Hf Hf O Hf O O O O O O Hf Hf O O O W O O O O O O O O O Ce O O W O W O W O O O O O W Ce O W", "tags": "110111110011111110000100100001110110001000001000001010101010001011100111111222121221212111212211212222212221112112122112121111122212212211122211111111111111111111111111111111", "positions_angstrom": [[10.151, 1.402, 12.102], [8.256, 2.174, 18.56], [5.498, 1.942, 7.995], [5.297, 8.055, 12.136], [9.072, 2.416, 12.784], [3.952, 7.981, 9.969], [3.486, 6.409, 9.724], [3.757, 5.499, 15.208], [8.62, 5.064, 6.895], [3.021, 6.167, 8.201], [3.642, 1.487, 12.745], [8.852, 4.558, 11.363], [5.142, 8.834, 10.701], [8.838, 3.99, 12.882], [6.131, 6.811, 14.215], [10.07, 5.766, 14.976], [4.521, 5.21, 10.119], [2.45, 4.68, 5.992], [6.457, 4.384, 8.224], [3.416, 8.642, 6.456], [3.221, 0.674, 7.635], [8.331, 6.019, 9.342], [1.993, 8.897, 7.252], [6.089, 3.212, 7.172], [1.116, 5.464, 15.485], [8.752, 9.887, 7.517], [2.376, 6.126, 6.686], [6.188, 8.374, 8.007], [5.011, 3.895, 6.169], [3.573, 1.48, 10.032], [4.443, 4.195, 11.408], [4.488, 1.382, 11.366], [9.232, 0.253, 6.218], [8.533, 6.066, 10.92], [2.455, 4.508, 15.458], [0.744, 7.982, 7.778], [3.233, 3.182, 7.988], [9.786, 8.64, 7.69], [0.932, 7.532, 9.313], [7.53, 5.58, 8.011], [8.826, 3.444, 6.796], [0.48, 1.343, 7.835], [0.002, 1.269, 6.275], [3.533, 9.895, 5.426], [4.769, 5.077, 12.712], [3.462, 3.5, 6.388], [7.404, 2.807, 6.325], [4.726, 8.61, 7.389], [8.807, 0.345, 8.836], [3.287, 2.171, 5.481], [9.692, 7.159, 11.325], [3.953, 1.818, 8.536], [9.843, -0.028, 12.788], [2.821, 0.724, 6.028], [2.896, 3.676, 11.612], [9.991, 2.781, 5.868], [7.435, 4.259, 13.67], [9.069, 2.975, 8.338], [6.703, 7.549, 12.88], [6.768, 6.92, 7.589], [9.789, 1.638, 8.895], [0.836, 6.633, 6.848], [2.47, 2.653, 12.816], [7.237, 9.408, 7.343], [5.121, 10.395, 11.164], [10.162, 1.666, 10.476], [1.1, 1.912, 12.579], [3.229, 7.18, 5.775], [1.272, 0.677, 5.514], [7.246, 6.535, 11.75], [9.994, 4.854, 13.617], [6.316, 8.641, 9.613], [1.124, 4.83, 21.804], [5.425, 1.274, 18.534], [1.179, 1.918, 22.101], [10.511, 5.039, 25.836], [2.454, 5.045, 25.875], [8.022, 3.297, 24.067], [1.961, 0.158, 21.725], [1.306, -0.21, 25.456], [0.308, 9.734, 15.669], [10.549, 3.289, 23.878], [2.455, 8.538, 25.875], [9.368, 0.16, 17.686], [5.256, 5.051, 25.817], [9.968, 8.77, 20.475], [3.887, 8.544, 24.341], [10.309, 4.904, 20.162], [7.303, 0.584, 17.181], [1.177, 8.751, 21.848], [5.257, 1.55, 25.819], [10.652, 6.83, 20.724], [10.548, 6.791, 23.879], [5.297, 6.796, 23.858], [2.632, 9.628, 16.95], [8.067, -0.038, 15.498], [9.139, 5.047, 24.363], [9.652, 7.306, 14.77], [9.139, 1.547, 24.363], [1.307, 6.792, 25.458], [8.024, 6.799, 24.068], [6.547, -0.201, 25.45], [5.256, 8.548, 25.815], [1.766, 3.12, 18.375], [1.308, 3.29, 25.458], [2.768, -0.209, 24.057], [5.296, 3.294, 23.862], [2.77, 3.647, 16.749], [8.743, 3.694, 21.072], [6.656, 5.302, 22.093], [6.549, 3.298, 25.45], [3.191, 0.23, 20.121], [8.989, 8.721, 22.273], [7.696, 5.049, 25.88], [3.69, 1.595, 22.24], [2.771, 3.294, 24.06], [10.512, 8.547, 25.835], [9.226, 9.356, 14.332], [8.224, 1.491, 22.218], [2.458, 1.54, 25.875], [6.93, 9.298, 17.99], [6.549, 6.798, 25.447], [10.388, 3.071, 16.997], [8.816, 4.851, 18.651], [5.302, 6.769, 21.708], [7.01, 3.44, 22.028], [2.412, 3.5, 14.177], [3.888, 1.543, 24.343], [7.699, 1.55, 25.885], [8.02, -0.2, 24.069], [2.528, 3.339, 21.788], [7.696, 8.55, 25.881], [3.887, 5.046, 24.343], [7.374, 9.974, 21.97], [2.768, 6.794, 24.056], [9.138, 8.549, 24.361], [10.792, 0.186, 20.519], [1.423, 1.133, 17.875], [3.152, 2.883, 19.89], [5.295, -0.203, 23.862], [10.516, 1.541, 25.831], [10.547, -0.213, 23.876], [1.757, 6.849, 22.089], [9.312, 1.635, 20.396], [5.608, 6.975, 19.665], [5.75, 0.246, 20.987], [7.676, 8.728, 13.222], [6.794, 7.534, 18.431], [0.52, 8.756, 18.583], [3.656, 5.176, 22.234], [4.896, 7.961, 17.255], [1.309, 9.306, 11.224], [5.365, 0.082, 16.222], [6.366, 8.319, 21.998], [1.23, 4.97, 18.828], [2.412, 6.332, 10.954], [5.637, 2.878, 20.771], [3.567, 6.753, 13.442], [3.885, 8.587, 14.601], [8.314, 7.526, 19.34], [4.681, 1.363, 20.128], [8.912, 5.026, 15.94], [8.775, 3.627, 17.374], [3.582, 7.901, 22.08], [4.2, 9.23, 16.264], [5.343, 2.804, 11.275], [0.269, 2.859, 19.779], [6.903, 6.279, 17.148], [7.226, 3.075, 16.426], [8.36, -0.278, 20.243], [0.982, 7.641, 11.219], [6.403, 4.97, 15.292], [1.498, 7.308, 12.979], [0.554, 10.127, 17.418]]}, "run_times": ["melt and quench of 2 cells with the learned potential PET-MAD, 64 runs (174 atoms): 2,205 to 5,605 s each on 4 vCPUs (AMD EPYC, Intel Xeon).", "r²SCAN relaxation, 128 runs (174 atoms): 479 to 16,549 s each on 16 vCPUs (AMD EPYC, Intel Xeon).", "HSE06 single point, 4 runs (174 atoms): 662 to 1,140 s each on 16 vCPUs (AMD EPYC, Intel Xeon)."]}